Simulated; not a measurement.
{"formula": "HfTa2Fe9", "space_group": "R-3m", "property": "magnetic moments under pressure", "method": {"name": "r²SCAN, from cells of slightly less and more volume with the shape and atoms relaxed, at 0 K", "program": "dft", "known_error": "In our tests of r²SCAN on three strongly magnetic metals, the net moment's fall with pressure was within 12% of the measured one in two of them, but three times too small in YFe₂, and in 29 crystals whose d ln m/d ln V was 1 or more, another meta-GGA found no magnetic order in half, and typically differed by a factor of two in the rest."}, "notes": ["The values leave out spin–orbit coupling.", "The remaining notes are on the crystal's structure and ground state.", "r²SCAN puts the magnetic metals Cr, Fe and Co too low in energy beside many of their compounds, so one that has been made can seem unstable, most of all where that element is among its competing phases.", "r²SCAN can give a metal moments that are too large, or that the real one lacks, and can choose the wrong order."], "structure": {"cell": {"a": 4.864, "c": 23.532}, "sites": [["Hf", "3a", 0, 0, 0], ["Ta", "6c", 0, 0, 0.1431], ["Fe", "3b", 0, 0, 0.5], ["Fe", "6c", 0, 0, 0.3331], ["Fe", "18h", 0.1654, 0.8346, 0.2483]], "relaxed_in": "r²SCAN", "starting_structure": "a calculated one from the Alexandria database"}, "values": {"log_moment_slope_with_log_volume": 1.11, "hydrostatic_bulk_modulus_GPa": 181}, "ground_state": {"method": "r²SCAN", "program": "dft", "energy_above_hull_meV_per_atom": 37, "magnetic_order": "ferrimagnetic"}, "notes_on_the_results": {"notes": ["With 2% less and more volume (steps of 0.02 in ln V), and the shape and atoms relaxed, in the same magnetic order, the pressure changes by +3.78 and −3.45 GPa, which is a bulk modulus of 181 GPa. Each 1% of volume changes a by 0.32% and c by 0.35%.", "The integral of the spin density's size, which is 2.15 μB per atom, changes by −2.24% when squeezed and by +2.22% when stretched, so d ln m/d ln V is 1.11. The net moment changes by −0.237 and +0.226 μB per formula unit."]}, "run_times": {"this_property": ["r²SCAN relaxation in a fixed cell, 5 runs (12 atoms, 500 k-points, spin-polarised): from 18 s to 25 s (both of those: 3 steps) on 16 vCPUs, summing to 1.8 min."]}}